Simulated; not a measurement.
{"formula": "Au2O3", "space_group": "Fdd2", "property": "point defect", "of": {"defect": "Cl on O's site", "site": ["O", "8a", 0, 0, 0.0648]}, "method": {"name": "HSE06 supercell at one k-point, with the atoms held where r²SCAN left them after a search in PBEsol, and corrected for its size", "program": "VASP 6.6.1, with our DFT code for the band gap and the permittivities, and pydefect 0.10.1 for the correction", "known_error": "Twenty donors' levels were 0.13 eV from measured ones on average, but the eight deeper than 0.1 eV were 0.3 off and the worst 1.2."}, "notes": ["Each charge's spin was chosen at a k-point that splits degenerate levels, and in PBEsol unless another came close there, so a higher one may be the true one. Only the nearest neighbours are listed, so longer bonds may be left out.", "The remaining notes are on the crystal's structure and ground state.", "In our tests on compounds of Rh, Ir, Pd, Pt or Au with oxygen or a halogen, the gap in r²SCAN was typically 30 to 50% narrower than HSE06's, which may itself be too wide."], "caution": "Some of these results are doubtful; see the notes after them.", "values": {"host_band_gap_eV": 2.52, "stable_charges": [1, 0, -1], "transition_levels": [{"charges": "+1/0", "above_valence_band_eV": 1.73, "below_conduction_band_eV": 0.79}, {"charges": "0/-1", "above_valence_band_eV": 2.11, "below_conduction_band_eV": 0.4}]}, "structure": {"cell": {"a": 10.539, "b": 12.871, "c": 3.907}, "sites": [["Au", "16b", 0.1168, 0.2045, 0], ["O", "8a", 0, 0, 0.0648], ["O", "16b", 0.0188, 0.3321, 0.1348]], "relaxed_in": "r²SCAN", "starting_structure": "a measured one from the Crystallography Open Database"}, "ground_state": {"method": "r²SCAN", "program": "our DFT code", "energy_above_hull_meV_per_atom": 0, "magnetic_order": "none"}, "notes_on_the_results": {"notes": ["Charges from +1 to −3 were calculated, in a supercell of 80 atoms whose images lie 10.5 Å apart. There, at one mean-value k-point, away from Γ, VASP relaxed 17 defect structures with PBEsol, and then, with r²SCAN, the best at each charge that the defect held. A relaxation stops, often at its first step in the second functional, once it is predicted to gain under 4 meV more in the first or 8 meV in the second, and that gain is counted. One that runs out of steps may have up to 50 meV left. The size correction (after Kumagai and Oba) uses a static permittivity of 6.1 to 11.2 by axis. Of two sites it is on the one that is lowest at a charge of +1, by 0.61 eV in PBEsol. Its other charges were started only there, and on another site its levels may differ.", "VASP then ran HSE06 on three of the defect's structures and on the perfect cell, with the atoms held. Those are the states that were stable in r²SCAN or might become so, and the hybrid hasn't tested any other charge. The valence-band top is the perfect cell's highest level, moved by r²SCAN's step from its k-point to the true top, and the gap of 2.5 eV is HSE06's by our DFT code. These values leave out spin–orbit coupling, which narrows the ground state's gap by 0.02 eV.", "As the Fermi level rises through the gap, the defect's charge goes from +1 to 0, then −1. (+1/0) lies 1.73 eV above the valence-band top and 0.79 eV below the conduction-band bottom. (0/−1) lies 2.11 eV above the valence-band top and 0.40 eV below the conduction-band bottom.", "Counting from the valence-band top, the study from r²SCAN's energies, in the same gap, has (+1/0) at 1.67 eV.", "At a charge of +1, it has 2 Au at 2.27 Å, where O had 2 Au at 1.96 Å, and lies 0.3 Å off the site. At a charge of 0, with one unpaired electron and 46% of the atoms' spin on two Au, it has 2 Au at 2.31 Å, where O had 2 Au at 1.96 Å, and lies 0.4 Å off the site. At a charge of −1, with two unpaired electrons and 48% of the atoms' spin on two Au, it has 2 Au at 2.33 Å, where O had 2 Au at 1.96 Å, and lies 0.4 Å off the site.", "At a charge of −1 the extra electrons spread widely from each of the search's usual starting structures that settled in PBEsol, whose conduction band lies too low. So three distorted starting structures were relaxed again at a k-point where that band lies 0.23 eV higher. None gave a settled structure with those electrons localised in the gap. A DX centre isn't ruled out.", "HSE06 often makes so wide a gap too narrow, by a few tenths of an eV or, in the widest, by over 2 eV, so levels may lie further from one edge or both than is given, and one just inside the true gap may be missed."]}, "run_times": {"this_property": ["Our DFT code, r²SCAN single point (10 atoms, 81 k-points): 7 s on 4 vCPUs (AMD EPYC).", "Our DFT code, HSE06 single point with band energies (10 atoms, 162 k-points, bands at 3 k-points): 98 s on 16 vCPUs (AMD EPYC).", "Our DFT code, r²SCAN single point with band energies (10 atoms, 192 k-points, bands at 4 k-points): 13 s on 4 vCPUs (AMD EPYC).", "Our DFT code, r²SCAN DFPT Γ-point phonons, permittivity and Born charges with their ground state (10 atoms, 160 k-points, further k-points of its own for the field's response): 37 s on 16 vCPUs (AMD EPYC).", "pydefect, finite-size charge corrections, 20 runs: 2 to 3 s each on 4 vCPUs (AMD EPYC), summing to 43 s.", "Its runs, timed or not, include those on the perfect crystal, and the semilocal search for the defect's structures."]}}